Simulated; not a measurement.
{"formula": "CuAlO2", "space_group": "P6_3/mmc", "property": "Seebeck coefficient against doping and temperature", "of": {"carriers": "electrons"}, "method": {"name": "Boltzmann equation at a constant relaxation time, on r²SCAN's bands with spin–orbit coupling", "program": "The DFT code and BoltzTraP2 26.3.1", "known_error": "In our only tests with gaps over 1 eV in r²SCAN, on three oxides and TiCoSb, whose gaps reach 2.2 eV, it fell short of all 14 measured coefficients, typically by a third. Our checks add no k-points between the lines that a note describes, so a value can occasionally be off by several times what they show, above all where many bands cross near an edge, as in a supercell."}, "notes": ["Each mass is that of one parabolic band with as many electrons and the same conductivity or Seebeck coefficient.", "The values without an axis are for grains of all orientations side by side.", "While one sign of carrier conducts, the coefficient depends on how the relaxation time changes with energy, and not on its length. The second set of values has scattering in proportion to the density of states, which in doped crystals missed measurements by more, nearly always falling short, and sometimes had the wrong sign.", "The highest power factor is sought among the dopings of 10¹⁷ to 10²¹ per cm³ that give the coefficient the carriers' own sign, and leave the Fermi level within 0.5 eV of the gap.", "Doping only moves the Fermi level in the static crystal's bands, which is crude at 10²¹ per cm³. Phonon drag and polarons are left out, and whether the crystal can be so doped or so heated isn't calculated.", "The remaining notes are on the crystal's structure and ground state.", "r²SCAN puts Cu's and Ag's filled d levels too high, so such a compound's gap is typically 0.8 to 1.5 eV too narrow, and can close."], "structure": {"cell": {"a": 2.845, "c": 11.295}, "sites": [["Cu", "2c", "1/3", "2/3", 0.25], ["Al", "2a", 0, 0, 0], ["O", "4f", "1/3", "2/3", 0.0853]], "relaxed_in": "r²SCAN", "starting_structure": "a measured one from the Crystallography Open Database"}, "values": {"net_doping_per_cm3": [1e+18, 1e+19, 1e+20, 1e+21], "seebeck_coefficient_microvolt_per_K": {"300 K": [-476, -281, -113, null], "600 K": [-570, -373, -188, null], "900 K": [-634, -436, -246, -115]}, "seebeck_coefficient_with_scattering_by_density_of_states_microvolt_per_K": {"300 K": [-428, -235, -76, null], "600 K": [-516, -319, -137, null], "900 K": [-567, -370, -179, null]}, "seebeck_coefficient_by_axis_microvolt_per_K": {"a": {"300 K": [-473, -278, -109, -29], "600 K": [-565, -368, -182, -76], "900 K": [-629, -431, -242, -124]}, "c": {"300 K": [-478, -283, null, null], "600 K": [-574, -377, -191, null], "900 K": [-636, -438, -248, null]}}, "conductivity_over_relaxation_time_1e18_per_ohm_m_s": {"300 K": [0.037, 0.37, 3.6, 29], "600 K": [0.036, 0.35, 3.5, 29], "900 K": [0.033, 0.33, 3.3, 28]}, "conductivity_over_relaxation_time_by_axis_1e18_per_ohm_m_s": {"a": {"300 K": [0.021, 0.21, 1.9, 14], "600 K": [0.019, 0.19, 1.8, 14], "900 K": [0.017, 0.17, 1.7, 14]}, "c": {"300 K": [0.071, 0.71, null, 61], "600 K": [0.069, 0.69, 6.7, 59], "900 K": [0.066, 0.65, 6.4, 56]}}, "fermi_level_above_the_conduction_band_bottom_eV": {"300 K": [-0.08, -0.01, 0.08, 0.35], "600 K": [-0.21, -0.09, 0.05, 0.34], "900 K": [-0.37, -0.19, 0.0, 0.31]}, "conductivity_mass_in_electron_masses": {"300 K": [0.75, 0.76, 0.78, 0.96], "600 K": [0.79, 0.79, 0.81, 0.98], "900 K": [0.84, 0.84, 0.86, 1.0]}, "seebeck_mass_in_electron_masses": {"300 K": [0.88, 0.88, 0.9, null], "600 K": [0.91, 0.91, 0.93, null], "900 K": [0.99, 0.99, 1.0, 1.4]}, "highest_power_factor_over_relaxation_time_1e10_W_per_m_K2_s": {"300 K": null, "600 K": null, "900 K": null}, "doping_at_that_power_factor_per_cm3": {"300 K": null, "600 K": null, "900 K": null}, "seebeck_coefficient_at_that_power_factor_microvolt_per_K": {"300 K": null, "600 K": null, "900 K": null}, "with_a_coefficient_of_at_least_100_microvolt_per_K": {"highest_power_factor_over_relaxation_time_1e10_W_per_m_K2_s": {"600 K": null}, "doping_at_that_power_factor_per_cm3": {"600 K": null}, "seebeck_coefficient_at_that_power_factor_microvolt_per_K": {"600 K": null}}, "gap_of_these_bands_eV": 2.25}, "ground_state": {"method": "r²SCAN", "program": "dft", "energy_above_hull_meV_per_atom": 0, "magnetic_order": "none"}, "notes_on_the_results": {"notes": ["The bands have a gap of 2.25 eV, against a gap of 2.26 eV without spin–orbit coupling.", "Within 0.3 eV of their bottom, the conduction bands have minima at Γ (one valley).", "The sums count the calculated bands' states within 1.2 eV of the band edges, with BoltzTraP2's limit on the Fermi function's argument (fd._FD_XMAX) set to 60. For the second set, our script finds the mean squared velocity at each energy in bins of 0.005 meV, on up to eight randomly shifted k-meshes.", "BoltzTraP2 interpolated the bands from 435 k-points that symmetry leaves distinct, and misses further points near the edges by about 1 meV. The crystal's lattice planes lie up to 11.3 Å apart, so each k-point near a band edge was put on a line of 16 across the zone, at right angles to those planes. As a check, the sums were repeated with lines of half as many, and with a Fourier series that is smoother from one line to the next, each time with other random shifts. That changes the given tables of Seebeck coefficients and conductivities by 5% or less, with a coefficient's size taken as at least 86 μV/K and at most 500. Any that it changes by over 5%, or doesn't give, is null, as is an axis's coefficient wherever its conductivity is. So is any mass or power factor that rests on one, or itself changes by over 10%, or whose best doping isn't settled."]}, "run_times": {"this_property": ["r²SCAN+SOC single point with band energies, 2 runs (8 atoms, 128 k-points): 6 s (bands at 63 k-points) and 11 s (bands at 168 k-points) on 16 vCPUs (AMD EPYC).", "r²SCAN+SOC single point with band energies, 2 runs (8 atoms, 128 k-points): 9 s (bands at 15 k-points) and 48 s (bands at 235 k-points) on 4 vCPUs.", "BoltzTraP2, band interpolation and Boltzmann transport, 3 runs (8 atoms, 7 bands): from 27 s (255 irreducible k-points) to 33 s (435 irreducible k-points) on 4 vCPUs (AMD EPYC), summing to 90 s.", "BoltzTraP2, band interpolation and search for valleys (8 atoms, 7 bands, 206 irreducible k-points): 6 s on 4 vCPUs (AMD EPYC).", "Together these used 15 vCPU-minutes."]}}